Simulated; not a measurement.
{"formula": "Cs2SeO4", "space_group": "Pnma", "property": "large polarons", "method": {"name": "r²SCAN, by Fröhlich's model and Feynman's solution of it, from the band masses, the Born charges and the vibrations at Γ", "program": "dft", "known_error": "In our tests on six simple semiconductors and halides, the electrons' coupling lay within 20% of the value that follows from measurements in five (listed by Devreese, arXiv:cond-mat/0004497) and was half of it in CuCl (whose measured phonon we took from memory), and holes, edges of d or f bands and compounds of Pb, Bi or Po weren't tested."}, "notes": ["Spin–orbit coupling is left out. Where an edge is made of the levels of Se, other than s levels, it can change that carrier's mass severalfold, and the other values change with the mass.", "Masses are in electron masses, at the polar phonons' energy from each band edge, and α is the Fröhlich coupling. The model leaves out short-range forces, which can trap a carrier whatever its α.", "Here k is in the reciprocal vectors of the cell that is given.", "The remaining notes are on the crystal's structure and ground state.", "The gap in r²SCAN is typically 20 to 30% too narrow, by our tests."], "caution": "The crystal's structure or ground state is in some doubt; see the notes after the results.", "values": {"electron_frohlich_coupling": 4.45, "electron_polaron_binding_meV": 117, "electron_polaron_mass_m_e": 1.6, "hole_frohlich_coupling": null, "hole_polaron_binding_meV": null, "hole_polaron_mass_m_e": null, "mean_longitudinal_polar_phonon_meV": 25}, "structure": {"cell": {"a": 8.415, "b": 6.436, "c": 11.296}, "sites": [["Cs", "4c", 0.0114, 0.25, 0.2028], ["Cs", "4c", 0.3264, 0.25, 0.9094], ["Se", "4c", 0.2649, 0.25, 0.5808], ["O", "4c", 0.2011, 0.25, 0.4422], ["O", "4c", 0.4605, 0.25, 0.5858], ["O", "8d", 0.1955, 0.0405, 0.6477]], "relaxed_in": "r²SCAN", "starting_structure": "a measured one from the Crystallography Open Database"}, "ground_state": {"method": "r²SCAN", "program": "dft", "energy_above_hull_meV_per_atom": 0, "magnetic_order": "none"}, "notes_on_the_results": {"notes": ["ε∞ is 2.57 and ε₀ is 6.98, and 1/ε∞ − 1/ε₀, as a mean over directions, is 0.246. The longitudinal polar modes that screen most lie between 16 and 110 meV. One mean stands for them only roughly.", "Electrons, at Γ: the conductivity mass is 0.51, and α uses ⟨√m⟩² = 0.52. Summed over the polar modes, α is 4.45, and with a mean phonon of 25 meV the length √(ħ/2mω) is 17.3 Å. The polaron is bound by 117 meV, and its mass is 1.6.", "Holes, at a point near k = (0, 0.25, 0): their bands are flat in some direction, so they have no mass, and the model doesn't apply.", "The remaining notes are on the crystal's structure and ground state.", "Learned potentials relaxed some other structures of this formula and put them higher, and DFT didn't calculate them, so one may still be lower."]}, "run_times": {"this_property": ["r²SCAN DFPT Γ-point phonons, permittivity and Born charges with their ground state (28 atoms, 18 k-points, further k-points of its own for the field's response): 3.7 min on 16 vCPUs (Intel Xeon).", "r²SCAN single point with band energies, 2 runs (28 atoms, 18 k-points): 19 s (bands at 56 k-points) and 33 s (bands at 98 k-points) on 16 vCPUs (AMD EPYC).", "Together these used 73 vCPU-minutes."]}}